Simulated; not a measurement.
{"material": "amorphous Ca₀.₆Er₀.₄O₁.₀₃N₀.₁₁ on 4H-SiC", "family": "amorphous insulators on GaN and silicon carbide", "design": {"channel": "4H-SiC", "host": "Ca", "guest": "Er", "share": 0.4, "nitrogen": 0.1}, "what": "one periodic stack of amorphous Ca₀.₆Er₀.₄O₁.₀₃N₀.₁₁ and 4H-SiC(0001), with two interfaces", "formula": "Ca27Er18C120H24N6O57Si120", "method": "Quenched from the melt with the learned potential PET-MAD, and partly relaxed in r²SCAN (our DFT code) with the channel's inner planes held. The barriers use this stack's line-up, HSE06 edges for the channel, and dielectric-dependent PBE0 edges for the vibrating glass. The channel is two mirrored halves, whose backs are capped with hydrogen and face each other across a gap.", "check_against_measurements": {"summary": "Barriers for holes were compared with 18 photoemission values from three groups, mostly of simple oxides on GaN. A change of insulator within one group's values was 0.63 eV off, against 1.03 eV for predicting no change, but among the metal oxides alone it was hardly better than predicting no change. Barriers for electrons failed the same check (1.6 eV off, no better than no change), and oxynitrides, the interface's own dipole and the other properties are unchecked.", "properties": {"barrier for holes": {"bar": "missed, with an error in a change of 0.63 eV, where 0.5 was allowed and predicting no change gives 1.03", "least_change_taken_as_resolved": "0.65 eV"}}, "failed": {"barrier for electrons": "an error in a change of 1.63 eV, against a bar of 0.50 and 1.60 for predicting no change"}}, "known_limit": "Against 12 measured cases on GaN and SiC, ten of this method's conduction edges were within about 0.8 eV, as often high as low. MgO's was about 3 eV too low, and that of an oxide of Al and Ti 1.5 eV too high. So a change in the barrier for electrons between insulators was no better than predicting none. Where our DFT code holds a lanthanide's 4f shell in the core, it uses pslibrary's PAW files with an added f projector. That projector was set by agreement with VASP, so a repeat in VASP isn't wholly independent.", "caveats": ["The learned potential treated Er as Y. DFT has Er with its 4f shell in the core, so the edges leave out any 4f levels.", "By our own rule, a cell is partly crystallised if its cations' strongest Bragg peak is over half a perfect crystal's. Glassy ones have 0.15 to 0.4 of it, and some lie between.", "The hybrid's gaps of these glasses can miss those of real films by about 2 eV either way. Silica's is 9.9 eV against a measured 8.9 (Afanas'ev and Stesmans, 2000), and MgO's barriers on GaN are 2.3 eV for holes and 0.1 for electrons, against a measured 1.2 and 2.8 (Supardan and colleagues, 2019)."], "quench_ps": 13.8, "partly_crystallised": false, "strongest_bragg_peak_of_the_cations": 0.242, "barriers_ev": {"electrons": -1.468, "holes": 2.048}, "r2scan_gap_at_one_k_point_ev": 0.045, "largest_force_left_ev_angstrom": 0.059, "structure_from_learned_potential": {"lattice_angstrom": [[9.228, 5.328, 0.0], [-9.228, 5.328, 0.0], [0.0, 0.0, 50.991]], "sites_fractional": [["Si", 0.0023, 0.5029, 0.5374], ["Si", 0.1672, 0.8339, 0.5369], ["Si", 0.0001, 0.9996, 0.5371], ["Si", 0.1648, 0.3329, 0.5386], ["Si", 0.3329, 0.669, 0.5387], ["Si", 0.336, 0.169, 0.5407], ["Si", 0.5017, 0.5046, 0.54], ["Si", 0.6684, 0.8383, 0.5379], ["Si", 0.4986, 0.0029, 0.5335], ["Si", 0.6657, 0.3359, 0.5373], ["Si", 0.838, 0.6678, 0.5384], ["Si", 0.8299, 0.1688, 0.5367], ["C", 0.1687, 0.6689, 0.5245], ["C", 0.3325, 0.0027, 0.5247], ["C", 0.1684, 0.1675, 0.5258], ["C", 0.3329, 0.5019, 0.526], ["C", 0.5003, 0.8345, 0.525], ["C", 0.4991, 0.3358, 0.5257], ["C", 0.6691, 0.671, 0.5259], ["C", 0.8338, 0.0027, 0.5249], ["C", 0.6654, 0.1694, 0.5239], ["C", 0.8338, 0.5002, 0.5248], ["C", 0.0015, 0.8347, 0.5245], ["C", 0.999, 0.3335, 0.5249], ["Si", 0.167, 0.6667, 0.4882], ["Si", 0.333, 0.001, 0.488], ["Si", 0.1677, 0.1672, 0.4889], ["Si", 0.3331, 0.5001, 0.489], ["Si", 0.4997, 0.8329, 0.488], ["Si", 0.4992, 0.334, 0.489], ["Si", 0.667, 0.6671, 0.4889], ["Si", 0.8337, 0.0002, 0.4882], ["Si", 0.6664, 0.1674, 0.4874], ["Si", 0.8331, 0.5002, 0.4883], ["Si", 1.0, 0.8333, 0.4881], ["Si", 0.0001, 0.3334, 0.4883], ["C", 0.1667, 0.5, 0.4758], ["C", 0.3333, 0.8333, 0.4758], ["C", 0.1667, 1.0, 0.4758], ["C", 0.3333, 0.3333, 0.4758], ["C", 0.5, 0.6667, 0.4758], ["C", 0.5, 0.1667, 0.4758], ["C", 0.6667, 0.5, 0.4758], ["C", 0.8333, 0.8333, 0.4758], ["C", 0.6667, 1.0, 0.4758], ["C", 0.8333, 0.3333, 0.4758], ["C", 0.0, 0.6667, 0.4758], ["C", 0.0, 0.1667, 0.4758], ["Si", 0.1667, 0.5, 0.4387], ["Si", 0.3333, 0.8333, 0.4387], ["Si", 0.1667, 1.0, 0.4387], ["Si", 0.3333, 0.3333, 0.4387], ["Si", 0.5, 0.6667, 0.4387], ["Si", 0.5, 0.1667, 0.4387], ["Si", 0.6667, 0.5, 0.4387], ["Si", 0.8333, 0.8333, 0.4387], ["Si", 0.6667, 1.0, 0.4387], ["Si", 0.8333, 0.3333, 0.4387], ["Si", 0.0, 0.6667, 0.4387], ["Si", 0.0, 0.1667, 0.4387], ["C", 0.1667, 0.6667, 0.4263], ["C", 0.3333, 0.0, 0.4263], ["C", 0.1667, 0.1667, 0.4263], ["C", 0.3333, 0.5, 0.4263], ["C", 0.5, 0.8333, 0.4263], ["C", 0.5, 0.3333, 0.4263], ["C", 0.6667, 0.6667, 0.4263], ["C", 0.8333, 0.0, 0.4263], ["C", 0.6667, 0.1667, 0.4263], ["C", 0.8333, 0.5, 0.4263], ["C", 0.0, 0.8333, 0.4263], ["C", 0.0, 0.3333, 0.4263], ["Si", 0.1667, 0.6667, 0.3893], ["Si", 0.3333, 0.0, 0.3893], ["Si", 0.1667, 0.1667, 0.3893], ["Si", 0.3333, 0.5, 0.3893], ["Si", 0.5, 0.8333, 0.3893], ["Si", 0.5, 0.3333, 0.3893], ["Si", 0.6667, 0.6667, 0.3893], ["Si", 0.8333, 0.0, 0.3893], ["Si", 0.6667, 0.1667, 0.3893], ["Si", 0.8333, 0.5, 0.3893], ["Si", 0.0, 0.8333, 0.3893], ["Si", 0.0, 0.3333, 0.3893], ["C", 1.0, 0.5, 0.3771], ["C", 0.1667, 0.8333, 0.3771], ["C", 0.0, 0.0, 0.3771], ["C", 0.1667, 0.3333, 0.3771], ["C", 0.3333, 0.6667, 0.3771], ["C", 0.3333, 0.1667, 0.3771], ["C", 0.5, 0.5, 0.3771], ["C", 0.6667, 0.8333, 0.3771], ["C", 0.5, 1.0, 0.3771], ["C", 0.6667, 0.3333, 0.3771], ["C", 0.8333, 0.6667, 0.3771], ["C", 0.8333, 0.1667, 0.3771], ["Si", 1.0, 0.5, 0.3399], ["Si", 0.1667, 0.8333, 0.3399], ["Si", 0.0, 0.0, 0.3399], ["Si", 0.1667, 0.3333, 0.3399], ["Si", 0.3333, 0.6667, 0.3399], ["Si", 0.3333, 0.1667, 0.3399], ["Si", 0.5, 0.5, 0.3399], ["Si", 0.6667, 0.8333, 0.3399], ["Si", 0.5, 1.0, 0.3399], ["Si", 0.6667, 0.3333, 0.3399], ["Si", 0.8333, 0.6667, 0.3399], ["Si", 0.8333, 0.1667, 0.3399], ["C", 0.1667, 0.6667, 0.3276], ["C", 0.3333, 0.0, 0.3276], ["C", 0.1667, 0.1667, 0.3276], ["C", 0.3333, 0.5, 0.3276], ["C", 0.5, 0.8333, 0.3276], ["C", 0.5, 0.3333, 0.3276], ["C", 0.6667, 0.6667, 0.3276], ["C", 0.8333, 0.0, 0.3276], ["C", 0.6667, 0.1667, 0.3276], ["C", 0.8333, 0.5, 0.3276], ["C", 0.0, 0.8333, 0.3276], ["C", 0.0, 0.3333, 0.3276], ["H", 0.1667, 0.6667, 0.3066], ["H", 0.3333, 0.0, 0.3066], ["H", 0.1667, 0.1667, 0.3066], ["H", 0.3333, 0.5, 0.3066], ["H", 0.5, 0.8333, 0.3066], ["H", 0.5, 0.3333, 0.3066], ["H", 0.6667, 0.6667, 0.3066], ["H", 0.8333, 0.0, 0.3066], ["H", 0.6667, 0.1667, 0.3066], ["H", 0.8333, 0.5, 0.3066], ["H", 0.0, 0.8333, 0.3066], ["H", 0.0, 0.3333, 0.3066], ["Si", 0.0043, 0.5045, 0.0002], ["Si", 0.1681, 0.8356, 0.9987], ["Si", 0.9998, 0.0017, 0.0007], ["Si", 0.1698, 0.3408, 0.001], ["Si", 0.3366, 0.6737, 0.999], ["Si", 0.3309, 0.169, 0.9992], ["Si", 0.4984, 0.5077, 0.9971], ["Si", 0.6683, 0.8451, 0.999], ["Si", 0.4978, 0.002, 0.0006], ["Si", 0.6653, 0.3337, 0.9985], ["Si", 0.8339, 0.6691, 0.9964], ["Si", 0.8423, 0.1755, 0.0004], ["C", 0.1687, 0.6712, 0.0122], ["C", 0.3319, 0.003, 0.0123], ["C", 0.1665, 0.1704, 0.0124], ["C", 0.3347, 0.5064, 0.0125], ["C", 0.5009, 0.8376, 0.0126], ["C", 0.5, 0.3368, 0.011], ["C", 0.6696, 0.6744, 0.0104], ["C", 0.8357, 0.0058, 0.0126], ["C", 0.6692, 0.1694, 0.0117], ["C", 0.8332, 0.502, 0.0109], ["C", 0.0002, 0.8338, 0.0114], ["C", 0.0033, 0.3396, 0.0133], ["Si", 0.1671, 0.6675, 0.049], ["Si", 0.3327, 0.0004, 0.0491], ["Si", 0.167, 0.1674, 0.0493], ["Si", 0.3341, 0.5015, 0.0491], ["Si", 0.5, 0.8334, 0.0493], ["Si", 0.5002, 0.3343, 0.0484], ["Si", 0.6674, 0.668, 0.048], ["Si", 0.8334, 0.0005, 0.0494], ["Si", 0.6672, 0.1674, 0.049], ["Si", 0.8329, 0.5006, 0.0485], ["Si", 0.9996, 0.8326, 0.0487], ["Si", 0.0005, 0.3345, 0.0498], ["C", 0.1667, 0.5, 0.0616], ["C", 0.3333, 0.8333, 0.0616], ["C", 0.1667, 1.0, 0.0616], ["C", 0.3333, 0.3333, 0.0616], ["C", 0.5, 0.6667, 0.0616], ["C", 0.5, 0.1667, 0.0616], ["C", 0.6667, 0.5, 0.0616], ["C", 0.8333, 0.8333, 0.0616], ["C", 0.6667, 1.0, 0.0616], ["C", 0.8333, 0.3333, 0.0616], ["C", 0.0, 0.6667, 0.0616], ["C", 0.0, 0.1667, 0.0616], ["Si", 0.1667, 0.5, 0.0988], ["Si", 0.3333, 0.8333, 0.0988], ["Si", 0.1667, 1.0, 0.0988], ["Si", 0.3333, 0.3333, 0.0988], ["Si", 0.5, 0.6667, 0.0988], ["Si", 0.5, 0.1667, 0.0988], ["Si", 0.6667, 0.5, 0.0988], ["Si", 0.8333, 0.8333, 0.0988], ["Si", 0.6667, 1.0, 0.0988], ["Si", 0.8333, 0.3333, 0.0988], ["Si", 0.0, 0.6667, 0.0988], ["Si", 0.0, 0.1667, 0.0988], ["C", 0.1667, 0.6667, 0.1111], ["C", 0.3333, 0.0, 0.1111], ["C", 0.1667, 0.1667, 0.1111], ["C", 0.3333, 0.5, 0.1111], ["C", 0.5, 0.8333, 0.1111], ["C", 0.5, 0.3333, 0.1111], ["C", 0.6667, 0.6667, 0.1111], ["C", 0.8333, 0.0, 0.1111], ["C", 0.6667, 0.1667, 0.1111], ["C", 0.8333, 0.5, 0.1111], ["C", 0.0, 0.8333, 0.1111], ["C", 0.0, 0.3333, 0.1111], ["Si", 0.1667, 0.6667, 0.1481], ["Si", 0.3333, 0.0, 0.1481], ["Si", 0.1667, 0.1667, 0.1481], ["Si", 0.3333, 0.5, 0.1481], ["Si", 0.5, 0.8333, 0.1481], ["Si", 0.5, 0.3333, 0.1481], ["Si", 0.6667, 0.6667, 0.1481], ["Si", 0.8333, 0.0, 0.1481], ["Si", 0.6667, 0.1667, 0.1481], ["Si", 0.8333, 0.5, 0.1481], ["Si", 0.0, 0.8333, 0.1481], ["Si", 0.0, 0.3333, 0.1481], ["C", 1.0, 0.5, 0.1604], ["C", 0.1667, 0.8333, 0.1604], ["C", 0.0, 0.0, 0.1604], ["C", 0.1667, 0.3333, 0.1604], ["C", 0.3333, 0.6667, 0.1604], ["C", 0.3333, 0.1667, 0.1604], ["C", 0.5, 0.5, 0.1604], ["C", 0.6667, 0.8333, 0.1604], ["C", 0.5, 1.0, 0.1604], ["C", 0.6667, 0.3333, 0.1604], ["C", 0.8333, 0.6667, 0.1604], ["C", 0.8333, 0.1667, 0.1604], ["Si", 1.0, 0.5, 0.1975], ["Si", 0.1667, 0.8333, 0.1975], ["Si", 0.0, 0.0, 0.1975], ["Si", 0.1667, 0.3333, 0.1975], ["Si", 0.3333, 0.6667, 0.1975], ["Si", 0.3333, 0.1667, 0.1975], ["Si", 0.5, 0.5, 0.1975], ["Si", 0.6667, 0.8333, 0.1975], ["Si", 0.5, 1.0, 0.1975], ["Si", 0.6667, 0.3333, 0.1975], ["Si", 0.8333, 0.6667, 0.1975], ["Si", 0.8333, 0.1667, 0.1975], ["C", 0.1667, 0.6667, 0.2099], ["C", 0.3333, 0.0, 0.2099], ["C", 0.1667, 0.1667, 0.2099], ["C", 0.3333, 0.5, 0.2099], ["C", 0.5, 0.8333, 0.2099], ["C", 0.5, 0.3333, 0.2099], ["C", 0.6667, 0.6667, 0.2099], ["C", 0.8333, 0.0, 0.2099], ["C", 0.6667, 0.1667, 0.2099], ["C", 0.8333, 0.5, 0.2099], ["C", 0.0, 0.8333, 0.2099], ["C", 0.0, 0.3333, 0.2099], ["H", 0.1667, 0.6667, 0.2309], ["H", 0.3333, 0.0, 0.2309], ["H", 0.1667, 0.1667, 0.2309], ["H", 0.3333, 0.5, 0.2309], ["H", 0.5, 0.8333, 0.2309], ["H", 0.5, 0.3333, 0.2309], ["H", 0.6667, 0.6667, 0.2309], ["H", 0.8333, 0.0, 0.2309], ["H", 0.6667, 0.1667, 0.2309], ["H", 0.8333, 0.5, 0.2309], ["H", 0.0, 0.8333, 0.2309], ["H", 0.0, 0.3333, 0.2309], ["O", 0.0134, 0.5024, 0.9679], ["Er", 0.5882, 0.9806, 0.5918], ["O", 0.3347, 0.6837, 0.9672], ["O", 0.4596, 0.3216, 0.8633], ["O", 0.0672, 0.1674, 0.7569], ["O", 0.6567, 0.6134, 0.8298], ["Er", 0.6228, 0.2899, 0.886], ["Ca", 0.8235, 0.0935, 0.7634], ["Ca", 0.0725, 0.2845, 0.818], ["O", 0.6644, 0.3256, 0.569], ["Ca", 0.091, 0.0923, 0.7141], ["Er", 0.8507, 0.07, 0.8768], ["Ca", 0.1487, 0.0175, 0.7728], ["O", 0.9962, 0.0015, 0.9686], ["O", 0.8487, 0.3432, 0.6704], ["O", 0.0113, 0.4986, 0.9113], ["O", 0.1968, 0.9974, 0.6838], ["O", 0.7504, 0.13, 0.6205], ["O", 0.4321, 0.8672, 0.6231], ["O", 0.8522, 0.6703, 0.5694], ["O", 0.9719, 0.429, 0.8245], ["Ca", 0.582, 0.8594, 0.6547], ["O", 0.0406, 0.8768, 0.7385], ["Ca", 0.9531, 0.8827, 0.6501], ["N", 0.4857, 0.5148, 0.9648], ["Er", 0.7096, 0.6228, 0.8725], ["O", 0.0535, 0.4656, 0.6236], ["Er", 0.0523, 0.1699, 0.9413], ["Ca", 0.7099, 0.705, 0.5936], ["Er", 0.9547, 0.5569, 0.6519], ["Ca", 0.1655, 0.6814, 0.5969], ["N", 0.0612, 0.2505, 0.8625], ["Er", 0.2854, 0.3515, 0.757], ["O", 0.8626, 0.1879, 0.9681], ["N", 0.0985, 0.259, 0.6854], ["O", 0.5075, 0.6524, 0.682], ["O", 0.4993, 0.3069, 0.674], ["Ca", 0.75, 0.2313, 0.8217], ["Er", 0.6787, 0.066, 0.9448], ["Ca", 0.968, 0.1512, 0.5932], ["Ca", 0.7965, 0.8634, 0.8218], ["O", 0.7175, 0.7729, 0.6362], ["O", 0.9935, 0.9933, 0.5691], ["O", 0.2321, 0.3688, 0.9165], ["O", 0.7623, 0.218, 0.8662], ["O", 0.8037, 0.8521, 0.8652], ["O", 0.3012, 0.3423, 0.7994], ["Er", 0.8367, 0.758, 0.7576], ["Er", 0.6138, 0.5427, 0.6569], ["O", 0.8616, 0.6732, 0.6744], ["O", 0.7316, 0.8715, 0.7431], ["Ca", 0.0531, 0.7668, 0.7024], ["O", 0.0793, 0.0997, 0.6262], ["O", 0.6662, 0.8569, 0.57], ["O", 0.1614, 0.3449, 0.9689], ["Ca", 0.4747, 0.3421, 0.9434], ["Er", 0.5563, 0.6721, 0.7231], ["Ca", 0.266, 0.2334, 0.6576], ["Ca", 0.6369, 0.228, 0.6508], ["O", 0.1738, 0.8402, 0.5684], ["O", 0.0958, 0.8075, 0.6277], ["O", 0.5522, 0.0371, 0.6801], ["O", 0.1728, 0.8384, 0.9665], ["Er", 0.2363, 0.2445, 0.8856], ["O", 0.8337, 0.0868, 0.8076], ["Er", 0.1929, 0.5191, 0.9423], ["Ca", 0.342, 0.0096, 0.9414], ["O", 0.1521, 0.3246, 0.5703], ["O", 0.666, 0.4878, 0.9096], ["O", 0.8067, 0.1644, 0.5682], ["N", 0.5062, 0.5119, 0.5728], ["Er", 0.4929, 0.395, 0.8225], ["Ca", 0.614, 0.331, 0.7572], ["O", 0.3178, 0.1609, 0.9671], ["O", 0.7196, 0.447, 0.6269], ["N", 0.8387, 0.6655, 0.9624], ["Ca", 0.8442, 0.369, 0.5959], ["O", 0.6536, 0.557, 0.7433], ["Er", 0.8435, 0.4871, 0.9427], ["O", 0.6712, 0.8761, 0.9671], ["Ca", 0.8648, 0.5723, 0.8185], ["O", 0.5513, 0.138, 0.9164], ["O", 0.6646, 0.3235, 0.9658], ["Ca", 0.9738, 0.2571, 0.6484], ["O", 0.4926, 0.0019, 0.9687], ["Ca", 0.2349, 0.5115, 0.6922], ["Er", 0.1515, 0.9862, 0.5953], ["O", 0.8211, 0.5127, 0.8612], ["O", 0.1542, 0.6668, 0.678], ["Ca", 0.4262, 0.1321, 0.7036], ["O", 0.1533, 0.0646, 0.9137], ["O", 0.3595, 0.2025, 0.7445], ["O", 0.9394, 0.8142, 0.7956], ["O", 0.3389, 0.6829, 0.5704], ["Ca", 0.3128, 0.4949, 0.5968], ["Ca", 0.7844, 0.1891, 0.7029], ["Ca", 0.0195, 0.8565, 0.9425], ["O", 0.7207, 0.212, 0.7423], ["Ca", 0.2894, 0.8765, 0.656], ["O", 0.8463, 0.072, 0.9175], ["Ca", 0.6557, 0.6928, 0.9455], ["Er", 0.9805, 0.4246, 0.8701], ["N", 0.3391, 0.1569, 0.5739], ["Er", 0.5124, 0.3476, 0.5959], ["O", 0.4208, 0.4244, 0.6291], ["O", 0.013, 0.5094, 0.5686], ["O", 0.651, 0.3584, 0.8018], ["O", 0.3367, 0.5385, 0.7332]]}, "structure_after_r2scan": {"lattice_angstrom": [[9.228, 5.328, 0.0], [-9.228, 5.328, 0.0], [0.0, 0.0, 50.991]], "sites_fractional": [["Si", 0.9988, 0.4969, 0.5371], ["Si", 0.1654, 0.8285, 0.5366], ["Si", 1.0, 0.9959, 0.5371], ["Si", 0.1644, 0.33, 0.5386], ["Si", 0.3305, 0.6634, 0.5392], ["Si", 0.3342, 0.1648, 0.5407], ["Si", 0.5007, 0.4994, 0.5404], ["Si", 0.6693, 0.8346, 0.5383], ["Si", 0.4972, 0.9992, 0.5294], ["Si", 0.665, 0.3327, 0.5376], ["Si", 0.8382, 0.6649, 0.5388], ["Si", 0.8296, 0.1636, 0.5369], ["C", 0.1671, 0.664, 0.525], ["C", 0.3308, 0.999, 0.5249], ["C", 0.1677, 0.1646, 0.5262], ["C", 0.333, 0.4988, 0.5265], ["C", 0.4996, 0.8314, 0.526], ["C", 0.4983, 0.3317, 0.5262], ["C", 0.6682, 0.6672, 0.5267], ["C", 0.8334, 0.9988, 0.5253], ["C", 0.6652, 0.1662, 0.5243], ["C", 0.8321, 0.4971, 0.5251], ["C", 0.0009, 0.8314, 0.5247], ["C", 0.9977, 0.3293, 0.5252], ["Si", 0.1662, 0.6653, 0.4882], ["Si", 0.3321, 0.0005, 0.4873], ["Si", 0.1677, 0.1669, 0.4889], ["Si", 0.3328, 0.4993, 0.4891], ["Si", 0.4997, 0.8319, 0.4875], ["Si", 0.4991, 0.3336, 0.489], ["Si", 0.6674, 0.6666, 0.4891], ["Si", 0.8341, 0.9996, 0.4882], ["Si", 0.667, 0.1676, 0.487], ["Si", 0.8327, 0.4999, 0.4884], ["Si", 0.9996, 0.8324, 0.4881], ["Si", 1.0, 0.3324, 0.4883], ["C", 0.1667, 0.5, 0.4758], ["C", 0.3333, 0.8333, 0.4758], ["C", 0.1667, 1.0, 0.4758], ["C", 0.3333, 0.3333, 0.4758], ["C", 0.5, 0.6667, 0.4758], ["C", 0.5, 0.1667, 0.4758], ["C", 0.6667, 0.5, 0.4758], ["C", 0.8333, 0.8333, 0.4758], ["C", 0.6667, 1.0, 0.4758], ["C", 0.8333, 0.3333, 0.4758], ["C", 0.0, 0.6667, 0.4758], ["C", 0.0, 0.1667, 0.4758], ["Si", 0.1667, 0.5, 0.4387], ["Si", 0.3333, 0.8333, 0.4387], ["Si", 0.1667, 1.0, 0.4387], ["Si", 0.3333, 0.3333, 0.4387], ["Si", 0.5, 0.6667, 0.4387], ["Si", 0.5, 0.1667, 0.4387], ["Si", 0.6667, 0.5, 0.4387], ["Si", 0.8333, 0.8333, 0.4387], ["Si", 0.6667, 1.0, 0.4387], ["Si", 0.8333, 0.3333, 0.4387], ["Si", 0.0, 0.6667, 0.4387], ["Si", 0.0, 0.1667, 0.4387], ["C", 0.1667, 0.6667, 0.4263], ["C", 0.3333, 0.0, 0.4263], ["C", 0.1667, 0.1667, 0.4263], ["C", 0.3333, 0.5, 0.4263], ["C", 0.5, 0.8333, 0.4263], ["C", 0.5, 0.3333, 0.4263], ["C", 0.6667, 0.6667, 0.4263], ["C", 0.8333, 0.0, 0.4263], ["C", 0.6667, 0.1667, 0.4263], ["C", 0.8333, 0.5, 0.4263], ["C", 0.0, 0.8333, 0.4263], ["C", 0.0, 0.3333, 0.4263], ["Si", 0.1667, 0.6667, 0.3893], ["Si", 0.3333, 0.0, 0.3893], ["Si", 0.1667, 0.1667, 0.3893], ["Si", 0.3333, 0.5, 0.3893], ["Si", 0.5, 0.8333, 0.3893], ["Si", 0.5, 0.3333, 0.3893], ["Si", 0.6667, 0.6667, 0.3893], ["Si", 0.8333, 0.0, 0.3893], ["Si", 0.6667, 0.1667, 0.3893], ["Si", 0.8333, 0.5, 0.3893], ["Si", 0.0, 0.8333, 0.3893], ["Si", 0.0, 0.3333, 0.3893], ["C", 1.0, 0.5, 0.3771], ["C", 0.1667, 0.8333, 0.3771], ["C", 0.0, 0.0, 0.3771], ["C", 0.1667, 0.3333, 0.3771], ["C", 0.3333, 0.6667, 0.3771], ["C", 0.3333, 0.1667, 0.3771], ["C", 0.5, 0.5, 0.3771], ["C", 0.6667, 0.8333, 0.3771], ["C", 0.5, 1.0, 0.3771], ["C", 0.6667, 0.3333, 0.3771], ["C", 0.8333, 0.6667, 0.3771], ["C", 0.8333, 0.1667, 0.3771], ["Si", 1.0, 0.5, 0.3399], ["Si", 0.1667, 0.8333, 0.3399], ["Si", 0.0, 0.0, 0.3399], ["Si", 0.1667, 0.3333, 0.3399], ["Si", 0.3333, 0.6667, 0.3399], ["Si", 0.3333, 0.1667, 0.3399], ["Si", 0.5, 0.5, 0.3399], ["Si", 0.6667, 0.8333, 0.3399], ["Si", 0.5, 1.0, 0.3399], ["Si", 0.6667, 0.3333, 0.3399], ["Si", 0.8333, 0.6667, 0.3399], ["Si", 0.8333, 0.1667, 0.3399], ["C", 0.1667, 0.6667, 0.3276], ["C", 0.3333, 0.0, 0.3276], ["C", 0.1667, 0.1667, 0.3276], ["C", 0.3333, 0.5, 0.3276], ["C", 0.5, 0.8333, 0.3276], ["C", 0.5, 0.3333, 0.3276], ["C", 0.6667, 0.6667, 0.3276], ["C", 0.8333, 0.0, 0.3276], ["C", 0.6667, 0.1667, 0.3276], ["C", 0.8333, 0.5, 0.3276], ["C", 0.0, 0.8333, 0.3276], ["C", 0.0, 0.3333, 0.3276], ["H", 0.1667, 0.6667, 0.3066], ["H", 0.3333, 0.0, 0.3066], ["H", 0.1667, 0.1667, 0.3066], ["H", 0.3333, 0.5, 0.3066], ["H", 0.5, 0.8333, 0.3066], ["H", 0.5, 0.3333, 0.3066], ["H", 0.6667, 0.6667, 0.3066], ["H", 0.8333, 0.0, 0.3066], ["H", 0.6667, 0.1667, 0.3066], ["H", 0.8333, 0.5, 0.3066], ["H", 0.0, 0.8333, 0.3066], ["H", 0.0, 0.3333, 0.3066], ["Si", 0.0029, 0.5018, 0.0005], ["Si", 0.1674, 0.8331, 0.9992], ["Si", 0.9996, 0.9999, 0.0009], ["Si", 0.167, 0.3356, 0.0012], ["Si", 0.335, 0.67, 0.999], ["Si", 0.3307, 0.166, 0.9998], ["Si", 0.4984, 0.5039, 0.9984], ["Si", 0.6671, 0.8406, 0.9997], ["Si", 0.4986, 0.9996, 0.0012], ["Si", 0.6641, 0.3307, 0.9993], ["Si", 0.8326, 0.6654, 0.9967], ["Si", 0.8396, 0.1719, 0.0003], ["C", 0.1678, 0.6685, 0.0121], ["C", 0.3321, 0.0004, 0.0124], ["C", 0.1661, 0.1677, 0.0125], ["C", 0.3322, 0.5027, 0.0124], ["C", 0.4994, 0.8338, 0.0126], ["C", 0.4993, 0.3341, 0.0115], ["C", 0.6687, 0.6711, 0.0108], ["C", 0.8347, 0.0031, 0.0125], ["C", 0.6686, 0.1673, 0.012], ["C", 0.8325, 0.4995, 0.0111], ["C", 0.9992, 0.8317, 0.0114], ["C", 0.0016, 0.3362, 0.0131], ["Si", 0.1672, 0.6672, 0.0491], ["Si", 0.3327, 0.9998, 0.0493], ["Si", 0.1668, 0.1669, 0.0494], ["Si", 0.3337, 0.5008, 0.0492], ["Si", 0.4995, 0.8327, 0.0494], ["Si", 0.5, 0.3337, 0.0488], ["Si", 0.6675, 0.6676, 0.0485], ["Si", 0.8333, 0.0004, 0.0494], ["Si", 0.6673, 0.167, 0.0492], ["Si", 0.833, 0.5002, 0.0487], ["Si", 0.9993, 0.8322, 0.0488], ["Si", 0.0001, 0.3337, 0.0497], ["C", 0.1667, 0.5, 0.0616], ["C", 0.3333, 0.8333, 0.0616], ["C", 0.1667, 1.0, 0.0616], ["C", 0.3333, 0.3333, 0.0616], ["C", 0.5, 0.6667, 0.0616], ["C", 0.5, 0.1667, 0.0616], ["C", 0.6667, 0.5, 0.0616], ["C", 0.8333, 0.8333, 0.0616], ["C", 0.6667, 1.0, 0.0616], ["C", 0.8333, 0.3333, 0.0616], ["C", 0.0, 0.6667, 0.0616], ["C", 0.0, 0.1667, 0.0616], ["Si", 0.1667, 0.5, 0.0988], ["Si", 0.3333, 0.8333, 0.0988], ["Si", 0.1667, 1.0, 0.0988], ["Si", 0.3333, 0.3333, 0.0988], ["Si", 0.5, 0.6667, 0.0988], ["Si", 0.5, 0.1667, 0.0988], ["Si", 0.6667, 0.5, 0.0988], ["Si", 0.8333, 0.8333, 0.0988], ["Si", 0.6667, 1.0, 0.0988], ["Si", 0.8333, 0.3333, 0.0988], ["Si", 0.0, 0.6667, 0.0988], ["Si", 0.0, 0.1667, 0.0988], ["C", 0.1667, 0.6667, 0.1111], ["C", 0.3333, 0.0, 0.1111], ["C", 0.1667, 0.1667, 0.1111], ["C", 0.3333, 0.5, 0.1111], ["C", 0.5, 0.8333, 0.1111], ["C", 0.5, 0.3333, 0.1111], ["C", 0.6667, 0.6667, 0.1111], ["C", 0.8333, 0.0, 0.1111], ["C", 0.6667, 0.1667, 0.1111], ["C", 0.8333, 0.5, 0.1111], ["C", 0.0, 0.8333, 0.1111], ["C", 0.0, 0.3333, 0.1111], ["Si", 0.1667, 0.6667, 0.1481], ["Si", 0.3333, 0.0, 0.1481], ["Si", 0.1667, 0.1667, 0.1481], ["Si", 0.3333, 0.5, 0.1481], ["Si", 0.5, 0.8333, 0.1481], ["Si", 0.5, 0.3333, 0.1481], ["Si", 0.6667, 0.6667, 0.1481], ["Si", 0.8333, 0.0, 0.1481], ["Si", 0.6667, 0.1667, 0.1481], ["Si", 0.8333, 0.5, 0.1481], ["Si", 0.0, 0.8333, 0.1481], ["Si", 0.0, 0.3333, 0.1481], ["C", 1.0, 0.5, 0.1604], ["C", 0.1667, 0.8333, 0.1604], ["C", 0.0, 0.0, 0.1604], ["C", 0.1667, 0.3333, 0.1604], ["C", 0.3333, 0.6667, 0.1604], ["C", 0.3333, 0.1667, 0.1604], ["C", 0.5, 0.5, 0.1604], ["C", 0.6667, 0.8333, 0.1604], ["C", 0.5, 1.0, 0.1604], ["C", 0.6667, 0.3333, 0.1604], ["C", 0.8333, 0.6667, 0.1604], ["C", 0.8333, 0.1667, 0.1604], ["Si", 1.0, 0.5, 0.1975], ["Si", 0.1667, 0.8333, 0.1975], ["Si", 0.0, 0.0, 0.1975], ["Si", 0.1667, 0.3333, 0.1975], ["Si", 0.3333, 0.6667, 0.1975], ["Si", 0.3333, 0.1667, 0.1975], ["Si", 0.5, 0.5, 0.1975], ["Si", 0.6667, 0.8333, 0.1975], ["Si", 0.5, 1.0, 0.1975], ["Si", 0.6667, 0.3333, 0.1975], ["Si", 0.8333, 0.6667, 0.1975], ["Si", 0.8333, 0.1667, 0.1975], ["C", 0.1667, 0.6667, 0.2099], ["C", 0.3333, 0.0, 0.2099], ["C", 0.1667, 0.1667, 0.2099], ["C", 0.3333, 0.5, 0.2099], ["C", 0.5, 0.8333, 0.2099], ["C", 0.5, 0.3333, 0.2099], ["C", 0.6667, 0.6667, 0.2099], ["C", 0.8333, 0.0, 0.2099], ["C", 0.6667, 0.1667, 0.2099], ["C", 0.8333, 0.5, 0.2099], ["C", 0.0, 0.8333, 0.2099], ["C", 0.0, 0.3333, 0.2099], ["H", 0.1667, 0.6667, 0.2309], ["H", 0.3333, 0.0, 0.2309], ["H", 0.1667, 0.1667, 0.2309], ["H", 0.3333, 0.5, 0.2309], ["H", 0.5, 0.8333, 0.2309], ["H", 0.5, 0.3333, 0.2309], ["H", 0.6667, 0.6667, 0.2309], ["H", 0.8333, 0.0, 0.2309], ["H", 0.6667, 0.1667, 0.2309], ["H", 0.8333, 0.5, 0.2309], ["H", 0.0, 0.8333, 0.2309], ["H", 0.0, 0.3333, 0.2309], ["O", 0.0102, 0.498, 0.9681], ["Er", 0.6003, 0.9739, 0.5934], ["O", 0.3304, 0.6706, 0.9668], ["O", 0.4668, 0.3075, 0.866], ["O", 0.068, 0.1138, 0.7587], ["O", 0.6525, 0.5661, 0.8304], ["Er", 0.6275, 0.2651, 0.8875], ["Ca", 0.8222, 0.0361, 0.765], ["Ca", 0.0691, 0.241, 0.8201], ["O", 0.6626, 0.3167, 0.5695], ["Ca", 0.0992, 0.0497, 0.7146], ["Er", 0.8491, 0.0286, 0.8783], ["Ca", 0.1484, 0.962, 0.7727], ["O", 0.9988, 0.0012, 0.9687], ["O", 0.856, 0.3133, 0.6719], ["O", 0.9893, 0.4547, 0.9127], ["O", 0.207, 0.9595, 0.685], ["O", 0.7628, 0.1117, 0.6209], ["O", 0.4596, 0.8636, 0.6261], ["O", 0.8544, 0.6682, 0.5702], ["O", 0.9634, 0.3806, 0.8272], ["Ca", 0.5831, 0.8199, 0.6581], ["O", 0.0335, 0.8231, 0.7391], ["Ca", 0.95, 0.8458, 0.6487], ["N", 0.4874, 0.5099, 0.9657], ["Er", 0.6966, 0.5754, 0.8727], ["O", 0.0519, 0.4373, 0.6236], ["Er", 0.0456, 0.1615, 0.9412], ["Ca", 0.7059, 0.6948, 0.5934], ["Er", 0.9519, 0.5162, 0.6525], ["Ca", 0.1515, 0.6621, 0.5948], ["N", 0.0551, 0.2137, 0.8652], ["Er", 0.2824, 0.2964, 0.7593], ["O", 0.8558, 0.1804, 0.9676], ["N", 0.099, 0.2188, 0.6871], ["O", 0.511, 0.6049, 0.6851], ["O", 0.5001, 0.2683, 0.674], ["Ca", 0.7441, 0.1792, 0.8237], ["Er", 0.6769, 0.0454, 0.9451], ["Ca", 0.9763, 0.149, 0.5928], ["Ca", 0.7925, 0.8133, 0.8225], ["O", 0.711, 0.7319, 0.638], ["O", 0.9948, 0.9877, 0.5695], ["O", 0.2321, 0.3615, 0.9168], ["O", 0.7579, 0.1755, 0.8689], ["O", 0.7877, 0.806, 0.8671], ["O", 0.3007, 0.301, 0.8013], ["Er", 0.8352, 0.6985, 0.7588], ["Er", 0.6159, 0.5052, 0.6568], ["O", 0.8681, 0.6397, 0.6746], ["O", 0.7189, 0.802, 0.7484], ["Ca", 0.0583, 0.7284, 0.7019], ["O", 0.0738, 0.0748, 0.6269], ["O", 0.6649, 0.8492, 0.5708], ["O", 0.1572, 0.3357, 0.9688], ["Ca", 0.4706, 0.3353, 0.9433], ["Er", 0.5554, 0.6096, 0.7258], ["Ca", 0.2694, 0.2001, 0.6574], ["Ca", 0.6429, 0.1908, 0.6515], ["O", 0.1758, 0.8341, 0.5683], ["O", 0.104, 0.7933, 0.6266], ["O", 0.5786, 0.0128, 0.6837], ["O", 0.1702, 0.8338, 0.9669], ["Er", 0.2379, 0.2315, 0.8875], ["O", 0.8351, 0.0398, 0.81], ["Er", 0.1814, 0.5043, 0.9433], ["Ca", 0.3443, 0.0025, 0.9431], ["O", 0.1542, 0.3234, 0.5705], ["O", 0.6656, 0.4604, 0.9106], ["O", 0.803, 0.1528, 0.5687], ["N", 0.5054, 0.5005, 0.5737], ["Er", 0.4902, 0.3507, 0.8239], ["Ca", 0.6103, 0.272, 0.76], ["O", 0.321, 0.1574, 0.9677], ["O", 0.7249, 0.4155, 0.6295], ["N", 0.832, 0.6566, 0.9625], ["Ca", 0.8411, 0.3501, 0.5956], ["O", 0.6525, 0.4971, 0.746], ["Er", 0.8355, 0.4736, 0.9437], ["O", 0.6692, 0.8656, 0.9675], ["Ca", 0.8574, 0.5209, 0.82], ["O", 0.551, 0.1162, 0.9174], ["O", 0.6603, 0.3215, 0.9666], ["Ca", 0.9791, 0.225, 0.6486], ["O", 0.4988, 0.9988, 0.9693], ["Ca", 0.2395, 0.4715, 0.6938], ["Er", 0.1475, 0.9731, 0.5943], ["O", 0.8156, 0.4713, 0.8634], ["O", 0.1571, 0.6261, 0.6778], ["Ca", 0.4348, 0.0943, 0.7034], ["O", 0.1494, 0.0591, 0.915], ["O", 0.3561, 0.1496, 0.7468], ["O", 0.9322, 0.7555, 0.7966], ["O", 0.3374, 0.6743, 0.5713], ["Ca", 0.3151, 0.4851, 0.5973], ["Ca", 0.8001, 0.163, 0.7047], ["Ca", 0.0154, 0.8509, 0.943], ["O", 0.7337, 0.1685, 0.746], ["Ca", 0.2835, 0.8385, 0.6544], ["O", 0.8383, 0.0335, 0.9185], ["Ca", 0.6533, 0.6891, 0.9448], ["Er", 0.9704, 0.3773, 0.872], ["N", 0.3349, 0.1486, 0.5745], ["Er", 0.5091, 0.3329, 0.5951], ["O", 0.4236, 0.3986, 0.6301], ["O", 0.0022, 0.4958, 0.5686], ["O", 0.6417, 0.3045, 0.805], ["O", 0.3379, 0.4832, 0.7359]]}, "definitions": "The barrier for holes is the channel's valence edge less the insulator's, and that for electrons is the insulator's conduction edge less the channel's. By our own rule, the glass's valence edge passes over one filled level for every 20 anions, which in oxides usually puts it 0.2 to 0.7 eV under the highest, and with nitrogen can put it further. Its conduction edge passes over up to as many empty levels that are spread over fewer than ten atoms.", "run_times": ["r²SCAN and HSE06 on the channel's crystal in our DFT code (8 atoms): 8 s on 16 vCPUs (Intel Xeon).", "melt, quench and vibrations of the glass with PET-MAD, 6 runs (107 atoms): 1,813 to 2,863 s each on 4 vCPUs (AMD EPYC).", "r²SCAN relaxation of the glass in our DFT code, 6 runs (107 atoms): 202 to 1,010 s each on 16 vCPUs (Intel Xeon).", "levels of the glass in our DFT code, once with HSE06 and twice with dielectric-dependent PBE0, 6 runs (107 atoms): 439 to 686 s each on 16 vCPUs (AMD EPYC, Intel Xeon).", "melt and quench of the insulator on the channel with PET-MAD, 10 runs (276 atoms): 507 to 1,521 s each on 16 vCPUs (AMD EPYC, Intel Xeon).", "r²SCAN relaxation of the stack in our DFT code, 10 runs (372 atoms): 309 to 930 s each on 16 vCPUs (AMD EPYC, Intel Xeon)."]}